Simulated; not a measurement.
{"formula": "WSb3(PO4)6", "space_group": "R3", "property": "Bader charges", "method": {"name": "r²SCAN+U (U = 3 eV on W), with Bader's analysis of the density", "program": "our DFT code", "known_error": "In our tests on over 100 crystals, our DFT code's and VASP's mean charges of an element differed by 0.01 e in the median, and by about 0.3 e at most, in perchlorates, where our DFT code's match a calculation with all the electrons."}, "notes": ["Sites are numbered by element in the order of the structure's list, and are given only where an element's atoms differ by 0.05 e or more.", "A Bader charge is not an oxidation state: in a salt it's usually smaller, and in an alloy it also counts how the atoms share the space.", "Our own script averages the atoms' charges, and gives any maximum of the density on a bond between two like atoms of a non-metal or metalloid to those atoms.", "The values leave out spin–orbit coupling.", "The remaining notes are on the crystal's structure and ground state.", "r²SCAN+U can choose the wrong magnetic order, or give one to a crystal that really has none."], "caution": "The crystal's structure or ground state is in some doubt; see the notes after the results.", "structure": {"cell": {"a": 8.549, "c": 22.834}, "sites": [["W", "3a", 0, 0, 0.0006], ["Sb", "3a", 0, 0, 0.2083], ["Sb", "3a", 0, 0, 0.4939], ["Sb", "3a", 0, 0, 0.7075], ["P", "9b", 0.0131, 0.2836, 0.1037], ["P", "9b", 0.039, 0.6699, 0.2661], ["O", "9b", 0.0069, 0.1873, 0.4364], ["O", "9b", 0.0488, 0.8074, 0.5424], ["O", "9b", 0.0506, 0.2092, 0.1604], ["O", "9b", 0.0678, 0.2031, 0.0508], ["O", "9b", 0.0793, 0.5143, 0.4308], ["O", "9b", 0.1717, 0.7123, 0.9233], ["O", "9b", 0.179, 0.7175, 0.6224], ["O", "9b", 0.1827, 0.7501, 0.3124]], "relaxed_in": "r²SCAN+U (U = 3 eV on W)", "starting_structure": "a calculated one from the Alexandria database"}, "values": {"mean_charges_e": {"W": 3.34, "Sb": 2.74, "P": 3.89, "O": -1.45}, "charges_of_unlike_sites_e": {"Sb1": 3.31, "Sb2": 2.66, "Sb3": 2.24, "O1": -1.46, "O2": -1.47, "O3": -1.49, "O4": -1.39, "O5": -1.5, "O6": -1.45, "O7": -1.35, "O8": -1.51}, "mean_basin_volumes_Å3": {"W": 8.5, "Sb": 12.1, "P": 2.9, "O": 16.5}}, "ground_state": {"method": "r²SCAN+U", "program": "our DFT code", "energy_above_hull_meV_per_atom": 45, "magnetic_order": "ferromagnetic", "kind_of_order_is_decided_in_this_method": false}, "notes_on_the_results": {"notes": ["The basins leave out 5% of the cell, where the density is under 0.001 electrons per bohr³.", "The remaining notes are on the crystal's structure and ground state.", "Started from a learned potential's guess instead, DFT relaxes the crystal into another form, with space group P1 and 13.77 Å³ per atom, which is 23 meV per atom lower, and which the energy above the hull doesn't count.", "The magnetic order is undecided, since the lowest states are too close to rank with confidence. The spins lie 8.5 Å or more apart and hardly couple, so they would be paramagnetic at all but the lowest temperatures.", "The gap depends on the order: in r²SCAN+U and on the same k-points, another state, with opposed spins and no net moment, has a gap that is 0.07 eV wider.", "Where a spin is spread over several atoms, as here, the gap in r²SCAN+U was mostly from a tenth to nearly all of HSE06's in our tests."]}, "run_times": {"this_property": ["Our DFT code, r²SCAN+U single point with Bader charges (34 atoms, 108 k-points, spin-polarised): 73 s on 16 vCPUs (AMD EPYC)."]}}